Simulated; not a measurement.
{"series": "On NiCl₂(10-14) with one added NiCl₂ unit, one Ni atom takes one acac after another", "what_changes": "their number", "about": "These values are gathered from the members' own records, and the series may have further members that aren't given here. A pair of members is compared in the methods that have both. The methods disagree on it if two put it in opposite orders, each by more than any stated margin, and it's otherwise too close to tell if one is within that margin. Signs are counted likewise. A percentage is null where the mean size is within the margin. Agreement between methods doesn't show that they're right.", "quantities": [{"quantity": "the energy to take up the last ligand from its acid, in eV", "methods_and_checks": ["A model of a step in thermal atomic layer etching. Materials and reagents are varied systematically, so this pair needn't be a known or workable etch. Each value is the energy of its equation's right side less the left, so a large positive one is a very unfavourable step. What isn't in square brackets is a gas. Each gas is the one written molecule, though some would condense or form dimers, as those of Al and Ga do strongly. Plane-wave PAW DFT, with no zero-point terms. Learned potentials proposed the structures, r²SCAN+rVV10 converged them, and any other method is a single point on those. RPBE has no dispersion term, so can put a state that dispersion binds, as it does a large adsorbed molecule, far too high. This sort missed our check against the temperatures at which chlorosilanes and TiCl₄ begin to etch fluoride powders, which tests only an order. Over 17 cases, the energy of an atom's whole removal from one flat face in r²SCAN+rVV10 put 28 of 38 like pairs (74%) in the measured order, where the mark was 75% and chance gives 50%. Those cases rest on seven slabs, and no other ligand or sort of surface was tested. With two or more ligands on the atom, one search alone can miss a far lower form. "], "members": [{"member": "1", "note": "[surface] + Hacac → [Ni with 1 acac] + HCl. It starts from a rebuilt surface, 0.07 eV below the prepared one in r²SCAN+rVV10, in which the Ni atom has moved 2.9 Å and has 4 Cl as neighbours. With 1 acac, the Ni atom has moved 3.9 Å from its place in the rebuilt surface. acac is acetylacetonate. HSE06-D3(BJ), RPBE and rev-vdW-DF2 are less sure here.", "r²SCAN+rVV10": -0.73, "HSE06-D3(BJ)": -0.68, "rev-vdW-DF2": -0.59, "ωB97M-V": -0.81}, {"member": "2", "note": "[Ni with 1 acac] + Hacac → [Ni with 2 acac] + HCl. It starts from a rebuilt surface, 0.07 eV below the prepared one in r²SCAN+rVV10, in which the Ni atom has moved 2.9 Å and has 4 Cl as neighbours. With 1 acac, the Ni atom has moved 3.9 Å from its place in the rebuilt surface. With 2 acac, a form with a ligand on a neighbouring atom may lie lower. With 2 acac, the Ni atom has moved 3.7 Å from its place in the rebuilt surface. acac is acetylacetonate. HSE06-D3(BJ) and rev-vdW-DF2 are less sure here.", "r²SCAN+rVV10": -0.21, "HSE06-D3(BJ)": -0.09, "rev-vdW-DF2": -0.02, "RPBE": 0.74, "ωB97M-V": -0.36}]}, {"quantity": "the energy for the atom to leave with its ligands, in eV", "methods_and_checks": ["A model of a step in thermal atomic layer etching. Materials and reagents are varied systematically, so this pair needn't be a known or workable etch. Each value is the energy of its equation's right side less the left, so a large positive one is a very unfavourable step. What isn't in square brackets is a gas. Each gas is the one written molecule, though some would condense or form dimers, as those of Al and Ga do strongly. Plane-wave PAW DFT, with no zero-point terms. Learned potentials proposed the structures, r²SCAN+rVV10 converged them, and any other method is a single point on those. RPBE has no dispersion term, so can put a state that dispersion binds, as it does a large adsorbed molecule, far too high. This sort missed our check against the temperatures at which chlorosilanes and TiCl₄ begin to etch fluoride powders, which tests only an order. Over 17 cases, the energy of an atom's whole removal from one flat face in r²SCAN+rVV10 put 28 of 38 like pairs (74%) in the measured order, where the mark was 75% and chance gives 50%. Those cases rest on seven slabs, and no other ligand or sort of surface was tested. With two or more ligands on the atom, one search alone can miss a far lower form. "], "members": [{"member": "1", "note": "[Ni with 1 acac] → [vacancy] + NiCl(acac). It starts from a rebuilt surface, 0.07 eV below the prepared one in r²SCAN+rVV10, in which the Ni atom has moved 2.9 Å and has 4 Cl as neighbours. With 1 acac, the Ni atom has moved 3.9 Å from its place in the rebuilt surface. HSE06-D3(BJ) and rev-vdW-DF2 are less sure here.", "r²SCAN+rVV10": 1.95, "HSE06-D3(BJ)": 1.85, "rev-vdW-DF2": 1.48, "RPBE": 0.28, "ωB97M-V": 1.96}, {"member": "2", "note": "[Ni with 2 acac] → [vacancy] + Ni(acac)₂. It starts from a rebuilt surface, 0.07 eV below the prepared one in r²SCAN+rVV10, in which the Ni atom has moved 2.9 Å and has 4 Cl as neighbours. With 2 acac, a form with a ligand on a neighbouring atom may lie lower. With 2 acac, the Ni atom has moved 3.7 Å from its place in the rebuilt surface. In r²SCAN+rVV10 another spin of Ni(acac)₂ lies within 0.3 eV, which the other methods didn't calculate and may prefer. The Ni ion's spin changes, on which methods differ much. rev-vdW-DF2 is less sure here.", "r²SCAN+rVV10": 1.77, "HSE06-D3(BJ)": 1.91, "rev-vdW-DF2": 0.76, "RPBE": -0.76, "ωB97M-V": 2.15}], "agreement": {"margin": 0.03, "all methods but RPBE": {"on_each_member's_sign": {"agree": 2, "disagree": 0}, "on_each_pair's_order": {"agree": 0, "disagree": 1}}, "all methods": {"on_each_member's_sign": {"agree": 1, "disagree": 1}, "on_each_pair's_order": {"agree": 0, "disagree": 1}}, "HSE06-D3(BJ) against r²SCAN+rVV10": {"on_each_member's_sign": {"agree": 2, "disagree": 0}, "on_each_pair's_order": {"agree": 0, "disagree": 1}, "mean_difference": 0.02, "mean_absolute_difference_as_percent_of_the_mean_size": 6.5, "mean_absolute_difference_in_changes_between_members_as_percent_of_their_mean_size": 133.3}, "rev-vdW-DF2 against r²SCAN+rVV10": {"on_each_member's_sign": {"agree": 2, "disagree": 0}, "on_each_pair's_order": {"agree": 1, "disagree": 0}, "mean_difference": -0.74, "mean_absolute_difference_as_percent_of_the_mean_size": 39.8, "mean_absolute_difference_in_changes_between_members_as_percent_of_their_mean_size": 300.0}, "ωB97M-V against r²SCAN+rVV10": {"on_each_member's_sign": {"agree": 2, "disagree": 0}, "on_each_pair's_order": {"agree": 0, "disagree": 1}, "mean_difference": 0.195, "mean_absolute_difference_as_percent_of_the_mean_size": 10.5, "mean_absolute_difference_in_changes_between_members_as_percent_of_their_mean_size": 205.6}, "RPBE against r²SCAN+rVV10": {"on_each_member's_sign": {"agree": 1, "disagree": 1}, "on_each_pair's_order": {"agree": 1, "disagree": 0}, "mean_difference": -2.1, "mean_absolute_difference_as_percent_of_the_mean_size": 112.9, "mean_absolute_difference_in_changes_between_members_as_percent_of_their_mean_size": 477.8}}}, {"quantity": "the energy of the whole removal from this site, in eV", "methods_and_checks": ["A model of a step in thermal atomic layer etching. Materials and reagents are varied systematically, so this pair needn't be a known or workable etch. Each value is the energy of its equation's right side less the left, so a large positive one is a very unfavourable step. What isn't in square brackets is a gas. Each gas is the one written molecule, though some would condense or form dimers, as those of Al and Ga do strongly. Plane-wave PAW DFT, with no zero-point terms. Learned potentials proposed the structures, r²SCAN+rVV10 converged them, and any other method is a single point on those. RPBE has no dispersion term, so can put a state that dispersion binds, as it does a large adsorbed molecule, far too high. This sort missed our check against the temperatures at which chlorosilanes and TiCl₄ begin to etch fluoride powders, which tests only an order. Over 17 cases, the energy of an atom's whole removal from one flat face in r²SCAN+rVV10 put 28 of 38 like pairs (74%) in the measured order, where the mark was 75% and chance gives 50%. Those cases rest on seven slabs, and no other ligand or sort of surface was tested. With two or more ligands on the atom, one search alone can miss a far lower form. "], "members": [{"member": "1", "note": "[surface] + Hacac → [vacancy] + NiCl(acac) + HCl. It starts from a rebuilt surface, 0.07 eV below the prepared one in r²SCAN+rVV10, in which the Ni atom has moved 2.9 Å and has 4 Cl as neighbours. RPBE and rev-vdW-DF2 are less sure here.", "r²SCAN+rVV10": 1.22, "HSE06-D3(BJ)": 1.17, "rev-vdW-DF2": 0.89, "ωB97M-V": 1.15}, {"member": "2", "note": "[surface] + 2 Hacac → [vacancy] + Ni(acac)₂ + 2 HCl. It starts from a rebuilt surface, 0.07 eV below the prepared one in r²SCAN+rVV10, in which the Ni atom has moved 2.9 Å and has 4 Cl as neighbours. In r²SCAN+rVV10 another spin of Ni(acac)₂ lies within 0.3 eV, which the other methods didn't calculate and may prefer. The Ni ion's spin changes, on which methods differ much. RPBE and rev-vdW-DF2 are less sure here.", "r²SCAN+rVV10": 0.83, "HSE06-D3(BJ)": 1.14, "rev-vdW-DF2": 0.15, "ωB97M-V": 0.99}]}, {"quantity": "the energy of the whole removal from the bulk crystal, in eV", "methods_and_checks": ["A model of a step in thermal atomic layer etching. Materials and reagents are varied systematically, so this pair needn't be a known or workable etch. Each value is the energy of its equation's right side less the left, so a large positive one is a very unfavourable step. What isn't in square brackets is a gas. Each gas is the one written molecule, though some would condense or form dimers, as those of Al and Ga do strongly. Plane-wave PAW DFT, with no zero-point terms. Learned potentials proposed the structures, r²SCAN+rVV10 converged them, and any other method is a single point on those. RPBE has no dispersion term, so can put a state that dispersion binds, as it does a large adsorbed molecule, far too high. This sort missed our check against the temperatures at which chlorosilanes and TiCl₄ begin to etch fluoride powders, which tests only an order. Over 17 cases, the energy of an atom's whole removal from one flat face in r²SCAN+rVV10 put 28 of 38 like pairs (74%) in the measured order, where the mark was 75% and chance gives 50%. Those cases rest on seven slabs, and no other ligand or sort of surface was tested. With two or more ligands on the atom, one search alone can miss a far lower form. "], "members": [{"member": "1", "note": "[Ni's share of the crystal] + Hacac → NiCl(acac) + HCl.", "r²SCAN+rVV10": 2.29, "HSE06-D3(BJ)": 2.29, "rev-vdW-DF2": 1.89, "RPBE": 0.88, "ωB97M-V": 2.28}, {"member": "2", "note": "[Ni's share of the crystal] + 2 Hacac → Ni(acac)₂ + 2 HCl. In r²SCAN+rVV10 another spin of Ni(acac)₂ lies within 0.3 eV, which the other methods didn't calculate and may prefer. The Ni ion's spin changes, on which methods differ much.", "r²SCAN+rVV10": 1.9, "HSE06-D3(BJ)": 2.26, "rev-vdW-DF2": 1.15, "RPBE": 0.58, "ωB97M-V": 2.11}], "agreement": {"margin": 0.03, "all methods but RPBE": {"on_each_member's_sign": {"agree": 2, "disagree": 0}, "on_each_pair's_order": {"agree": 0, "disagree": 0, "too_close_to_tell": 1}}, "all methods": {"on_each_member's_sign": {"agree": 2, "disagree": 0}, "on_each_pair's_order": {"agree": 0, "disagree": 0, "too_close_to_tell": 1}}, "HSE06-D3(BJ) against r²SCAN+rVV10": {"on_each_member's_sign": {"agree": 2, "disagree": 0}, "on_each_pair's_order": {"agree": 0, "disagree": 0, "too_close_to_tell": 1}, "mean_absolute_difference_as_percent_of_the_mean_size": 8.6, "mean_absolute_difference_in_changes_between_members_as_percent_of_their_mean_size": 92.3}, "rev-vdW-DF2 against r²SCAN+rVV10": {"on_each_member's_sign": {"agree": 2, "disagree": 0}, "on_each_pair's_order": {"agree": 1, "disagree": 0}, "mean_difference": -0.575, "mean_absolute_difference_as_percent_of_the_mean_size": 27.4, "mean_absolute_difference_in_changes_between_members_as_percent_of_their_mean_size": 89.7}, "ωB97M-V against r²SCAN+rVV10": {"on_each_member's_sign": {"agree": 2, "disagree": 0}, "on_each_pair's_order": {"agree": 1, "disagree": 0}, "mean_difference": 0.1, "mean_absolute_difference_as_percent_of_the_mean_size": 5.3, "mean_absolute_difference_in_changes_between_members_as_percent_of_their_mean_size": 56.4}, "RPBE against r²SCAN+rVV10": {"on_each_member's_sign": {"agree": 2, "disagree": 0}, "on_each_pair's_order": {"agree": 1, "disagree": 0}, "mean_difference": -1.36, "mean_absolute_difference_as_percent_of_the_mean_size": 65.2, "mean_absolute_difference_in_changes_between_members_as_percent_of_their_mean_size": 23.1}}}]}